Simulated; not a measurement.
{"formula": "C10H10S8", "space_group": "P-1", "property": "orbital make-up of the electronic states", "method": {"name": "r²SCAN+rVV10, with Löwdin's projections of the states", "program": "our DFT code", "known_error": "In our tests on 61 crystals, our DFT code and VASP agreed within 0.05 eV on a centre and 1 point on a share nine times in ten, but another choice of orbitals often changes a share by 10 to 60% of itself, and typically moves a centre by 0.1 eV, or by 0.3 for an early metal's d and 0.7 for a metal's p."}, "notes": ["Our DFT code projects the states on free atoms' orbitals, made orthogonal by Löwdin's method, and our own script averages over energy, so counts and shares are approximate.", "A shell's centre is the mean energy of the middle 80% of its filled states, over all its element's atoms, and its marks are the means around their 10% and 90% points. Its count includes its share of the bonds, so a formally empty shell has one too.", "Energies are from the valence-band top, and states are counted down to −12 eV, or −17 for C 2p and S 3p. A shell may have gaps between its marks, so its centre is a mean and needn't be a level. Weight in a distant band can pull a mark far out, and the centre too.", "The shares of the highest filled and the lowest empty state are means over any states that are degenerate with them. Those within 0.3 eV can differ, since a flatter band nearby can outweigh that state.", "The rest of the states lies in shells that aren't named, such as most elements' outer s, or in no orbital, as between the atoms."], "caution": "The crystal's structure or ground state is in some doubt; see the notes after the results.", "values": {"filled_shells": {"C 2p": {"electrons_per_atom": 3.1, "centre_eV": null, "lower_mark_eV": null, "upper_mark_eV": -3.2}, "H 1s": {"electrons_per_atom": 0.6, "centre_eV": -6.68, "lower_mark_eV": -8.8, "upper_mark_eV": -4.0}, "S 3p": {"electrons_per_atom": 4.0, "centre_eV": -4.71, "lower_mark_eV": -9.2, "upper_mark_eV": -1.6}}, "shares_within_0.3_eV_of_the_valence_band_top_percent": {"S 3p": 61, "C 2p": 34, "H 1s": 1, "the rest": 4}, "shares_within_0.3_eV_of_the_conduction_band_bottom_percent": {"S 3p": 45, "C 2p": 26, "H 1s": 1, "the rest": 29}, "shares_of_the_highest_filled_state_percent": {"S 3p": 62, "C 2p": 34, "H 1s": 1, "the rest": 4}, "shares_of_the_lowest_empty_state_percent": {"S 3p": 41, "C 2p": 29, "H 1s": 2, "the rest": 28}}, "structure": {"cell": {"a": 7.623, "b": 8.104, "c": 12.983, "alpha": 106.35, "beta": 98.98, "gamma": 98.73}, "sites": [["C", "2i", 0.0489, 0.3157, 0.3114], ["C", "2i", 0.0582, 0.0687, 0.9016], ["C", "2i", 0.0971, 0.7609, 0.6592], ["C", "2i", 0.1124, 0.296, 0.5381], ["C", "2i", 0.2285, 0.6696, 0.8233], ["C", "2i", 0.2816, 0.2811, 0.4923], ["C", "2i", 0.3319, 0.6843, 0.9216], ["C", "2i", 0.3438, 0.8366, 0.3177], ["C", "2i", 0.4026, 0.2386, 0.9104], ["C", "2i", 0.448, 0.6991, 0.1227], ["H", "2i", 0.0782, 0.9814, 0.1495], ["H", "2i", 0.0503, 0.1601, 0.9796], ["H", "2i", 0.0861, 0.4285, 0.5561], ["H", "2i", 0.1167, 0.9589, 0.913], ["H", "2i", 0.1277, 0.2601, 0.6135], ["H", "2i", 0.2026, 0.8118, 0.2751], ["H", "2i", 0.3088, 0.1494, 0.4801], ["H", "2i", 0.3461, 0.8269, 0.4], ["H", "2i", 0.3973, 0.377, 0.5495], ["H", "2i", 0.4161, 0.9657, 0.3215], ["S", "2i", 0.0046, 0.425, 0.2132], ["S", "2i", 0.0875, 0.856, 0.5545], ["S", "2i", 0.1868, 0.1811, 0.8271], ["S", "2i", 0.2445, 0.6174, 0.0234], ["S", "2i", 0.2774, 0.3304, 0.3625], ["S", "2i", 0.3114, 0.7385, 0.7203], ["S", "2i", 0.4321, 0.2378, 0.0467], ["S", "2i", 0.4559, 0.6673, 0.25]], "relaxed_in": "r²SCAN+rVV10", "starting_structure": "a measured one from the Crystallography Open Database"}, "ground_state": {"method": "r²SCAN+rVV10", "program": "our DFT code", "energy_above_hull_meV_per_atom": 207, "magnetic_order": "none"}, "notes_on_the_results": {"notes": ["Part of C 2p lies far down, among the s bands, which pull its lower mark down to −13.0 eV, and can pull its centre too, which comes out at −7.16 eV, so neither is given as a value.", "The remaining notes are on the crystal's structure and ground state.", "Its volume ends 6% smaller than in the measured structure from which it began. The calculation leaves out thermal and zero-point expansion.", "In our tests on crystals of molecules, so narrow a gap in r²SCAN+rVV10 was typically 25 to 40% narrower than HSE06's, which may itself be too narrow."]}, "run_times": {"this_property": ["Our DFT code, r²SCAN+rVV10 single point with density of states (56 atoms, 48 k-points, 320-point k-mesh for the density of states): 2.2 min on 16 vCPUs (AMD EPYC)."]}}